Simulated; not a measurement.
{"formula": "KCuNpCl6", "space_group": "P-31c", "property": "Mössbauer parameters", "of": {"nucleus": "237Np"}, "method": {"name": "r²SCAN+rVV10", "program": "dft", "known_error": "In our tests its isomer shifts missed 6 measured ones by 6 mm/s on average, of a range of 92."}, "notes": ["The parameters are for atoms at rest. They are calculated with harder PAW data than usual. Velocities are for the γ ray of 59.54 keV. They are calculated without the U, on the structure and in the magnetic order that r²SCAN+U+rVV10 gave. The coupling is eQVzz, for the ground level's tabulated quadrupole moment Q of +3886 mb (Stone, IAEA, INDC(NDS)-0833, 2021).", "The isomer shift is against NpAl₂, from the density at the nucleus by a straight line that is fitted to the measured shifts of 6 sites. So few sites, of which only one is in a metal, make the known error itself unsure. The one of Np(VI) was missed by 16 mm/s when it was left out of the fit. We haven't compared this nucleus's calculated couplings with measured ones.", "Spin–orbit coupling is left out, which can move the gradients at and beside Np. In our tests it moved some heavy elements' by next to nothing, and Bi's in Bi₂Se₃ by over half.", "The gradients are those of the magnetic state, whose order, uneven filling of the orbitals or slight distortion can give a site a gradient or an asymmetry that the structure's symmetry forbids.", "The remaining notes are on the crystal's structure and ground state.", "A partly filled 5f shell has several states in r²SCAN, and a calculation can end in one that is up to 0.1 eV per atom above the lowest, with another gap and another ranking of the magnetic orders.", "The ground state's moments on neptunium are the spins alone, without the orbital moments that spin–orbit coupling brings. The real moments on neptunium, and their order, may be quite different, or they may vanish.", "r²SCAN puts the filled 5f levels of neptunium too high and the empty ones too low, so the real gap may be much wider than r²SCAN's, as it was by 1.5 to 2 eV in our tests of three dioxides.", "r²SCAN+U+rVV10 can choose the wrong magnetic order, or give one to a crystal that really has none."], "caution": "The crystal's structure or ground state is in some doubt; see the notes after the results.", "structure": {"cell": {"a": 6.533, "c": 13.903}, "sites": [["K", "2b", 0, 0, 0], ["Cu", "2c", "1/3", "2/3", 0.25], ["Np", "2d", "2/3", "1/3", 0.25], ["Cl", "12i", 0.0086, 0.3634, 0.1421]], "relaxed_in": "r²SCAN+U+rVV10 (U = 3 eV on Cu)", "starting_structure": "a calculated one from the Alexandria database"}, "values": {"sites": {"Np": {"isomer_shift_mm_per_s": -2, "quadrupole_coupling_mm_per_s": null}}}, "ground_state": {"method": "r²SCAN+U+rVV10", "program": "dft", "energy_above_hull_meV_per_atom": 36, "magnetic_order": "ferromagnetic", "kind_of_order_is_decided_in_this_method": false}, "notes_on_the_results": {"notes": ["At Np the calculation gives a quadrupole coupling eQVzz of −23.32 mm/s, from Vzz = −11.9 along c and η = 0, with Vzz in 10²¹ V/m².", "No quadrupole coupling is given as a value, since the f shell may be partly filled, and this calculation can't be relied on for which of its orbitals are filled.", "No hyperfine field is given, since at Np it usually comes mostly from the 5f electrons' orbital moment, which needs spin–orbit coupling.", "The remaining notes are on the crystal's structure and ground state.", "The magnetic order is undecided, since the lowest states are too close to rank with confidence."]}, "run_times": {"this_property": ["r²SCAN+rVV10 single point (18 atoms, 32 k-points, spin-polarised): 2.8 min on 4 vCPUs (Intel Xeon).", "r²SCAN+rVV10 single point (18 atoms, 108 k-points, spin-polarised): 52 s on 16 vCPUs (Intel Xeon).", "r²SCAN+rVV10 single point with electric field gradients (18 atoms, 108 k-points, spin-polarised, 800 eV cutoff): 2.5 min on 16 vCPUs (Intel Xeon).", "Together these used 64 vCPU-minutes."]}}